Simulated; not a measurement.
{"formula": "CsCl", "space_group": "Pm-3m", "property": "relaxed structure and ground state", "method": {"name": "vdW-DF-cx", "program": "VASP 6.6.1", "in_general": "The crystal is relaxed with density functional theory in VASP, a plane-wave PAW code, using vdW-DF-cx, a nonlocal van der Waals functional, with spin. DFT starts from a learned potential's guess (PET-MAD or PET-OMat) where that lies near the starting structure, and from the starting structure too where the guess goes far. A few collinear magnetic orders are tried wherever a moment survives, and the relaxation keeps the starting symmetry unless such an order lowers it. All this is at 0 K, for perfectly ordered crystals, without zero-point energy, spin–orbit coupling or a Hubbard U. VASP gives the energies, forces and stresses, and our own optimiser moves the atoms and the cell, with the stress corrected for the finite cutoff."}, "structure": {"cell": {"a": 4.08}, "sites": [["Cs", "1a", 0, 0, 0], ["Cl", "1b", 0.5, 0.5, 0.5]], "relaxed_in": "vdW-DF-cx", "starting_structure": "a measured one from the Crystallography Open Database", "before_relaxation": {"space_group": "Pm-3m", "cell": {"a": 4.115}, "sites": [["Cs", "1a", 0, 0, 0], ["Cl", "1b", 0.5, 0.5, 0.5]]}}, "values": {"volume_Å3_per_atom": 33.96, "density_g_per_cm3": 4.12, "formation_energy_eV_per_atom": -2.161, "band_gap_eV": 5.37, "least_direct_gap_eV": 5.37, "magnetic_order": "none"}, "measured": ["Measured at an unlisted temperature: a = 4.123 Å (Wyckoff, Crystal Structures, volume 1, 1963; COD 9008789). The relaxed volume is 3.1% smaller.", "The calculation began from the structure of COD 9009743 (the Crystallography Open Database).", "That cell is probably in kX units, and so 0.2% too short, which makes its volume 0.6% too small."], "notes_on_the_results": {"notes": ["Relaxed CsCl: space group Pm-3m, 2 atoms in the primitive cell, 33.96 Å³ per atom, 4.12 g/cm³", "Neighbours: Cs has 8 Cl at 3.53 Å [CsCl₈ cube]. Cl has 8 Cs at 3.53 Å.", "Formation energy: −2.161 eV per atom, from bcc Cs (space group Im-3m) and Cl₂ molecules.", "Magnetism: no moments survive from a start with parallel spins.", "Band gap (vdW-DF-cx): 5.37 eV, direct, at Γ."]}, "run_times": {"this_calculation": ["VASP, vdW-DF-cx single point, 2 runs (2 atoms): 11 s (250 k-points) and 21 s (54 k-points, spin-polarised, light settings) on 16 vCPUs (AMD EPYC).", "The learned potential PET-OMat, finite-difference Hessian to precondition DFT's relaxation (2 atoms): 9 s on 4 vCPUs (AMD EPYC).", "VASP, vdW-DF-cx relaxation (2 atoms, 54 k-points, 4 steps): 28 s on 16 vCPUs (AMD EPYC).", "VASP, vdW-DF-cx single point with band energies (2 atoms, 128 k-points, bands at 50 k-points): 17 s on 16 vCPUs (AMD EPYC).", "Together these used 21 vCPU-minutes."]}}